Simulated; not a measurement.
{"formula": "CsAsSe2", "space_group": "Pbca", "property": "point defect", "of": {"defect": "Se vacancy", "site": ["Se", "8c", 0.1353, 0.029, 0.4184]}, "method": {"name": "DD-RSH-CAM supercell at one k-point, with the atoms held where r²SCAN+rVV10 left them after a search in PBEsol, and corrected for its size", "program": "VASP 6.6.1, with our DFT code for the band gap and the permittivities, and pydefect 0.10.1 for the correction", "known_error": "Seven anion vacancies' levels were 0.2 eV from measured ones on average."}, "notes": ["The remaining notes are on the crystal's structure and ground state.", "A real form can lie above another if it is made at high pressure or temperature. DFT can also misrank two forms, as r²SCAN puts rutile above anatase, and hcp Co above bcc.", "The gap in r²SCAN+rVV10 is typically 20 to 30% too narrow, by our tests."], "caution": "Some of these results are doubtful; see the notes after them.", "values": {"host_band_gap_eV": 2.51, "stable_charges": [1, 0], "further_charges_may_be_stable": true, "transition_levels": [{"charges": "+1/0", "above_valence_band_eV": 0.98, "below_conduction_band_eV": 1.52}]}, "structure": {"cell": {"a": 6.806, "b": 9.651, "c": 16.533}, "sites": [["Cs", "8c", 0.1352, 0.1953, 0.0767], ["As", "8c", 0.2379, 0.0294, 0.2847], ["Se", "8c", 0.0155, 0.6323, 0.7153], ["Se", "8c", 0.1353, 0.029, 0.4184]], "relaxed_in": "r²SCAN+rVV10", "starting_structure": "a measured one from the Crystallography Open Database"}, "ground_state": {"method": "r²SCAN+rVV10", "program": "our DFT code", "energy_above_hull_meV_per_atom": 7, "magnetic_order": "none"}, "notes_on_the_results": {"notes": ["Charges from +2 to 0 were calculated, in a supercell of 64 atoms whose images lie 11.8 Å apart. There, at one mean-value k-point, away from Γ, VASP relaxed six defect structures with PBEsol, and then, with r²SCAN+rVV10, the best at each charge that the defect held. A relaxation stops, often at its first step in the second functional, once it is predicted to gain under 4 meV more in the first or 8 meV in the second, and that gain is counted. One that runs out of steps may have up to 50 meV left. The size correction (after Kumagai and Oba) uses a static permittivity of 6.9 to 9.1 by axis. Of two sites it is on the one that is lowest at a charge of +2, by 0.02 eV in PBEsol. Its other charges were started only there, and on another site its levels may differ.", "VASP then ran DD-RSH-CAM on three of the defect's structures and on the perfect cell, with the atoms held. Those are the states that were stable in r²SCAN or might become so, and the hybrid hasn't tested any other charge. The valence-band top is the perfect cell's highest level, moved by r²SCAN's step from its k-point to the true top, and the gap of 2.5 eV is DD-RSH-CAM's by our DFT code. DD-RSH-CAM's share of exact exchange falls from 100% at short range to 18% at long range, which is the inverse of the crystal's electronic permittivity, and is half way between at 0.4 Å.", "As the Fermi level rises through the gap, the defect's charge seems to go from +1 to 0. (+1/0) lies 0.98 eV above the valence-band top and 1.52 eV below the conduction-band bottom. No negative state was found to be stable in the gap.", "Counting from the valence-band top, the study from r²SCAN+rVV10's energies, in HSE06's gap of 2.0 eV, has (+1/0) at 0.52 eV. That puts (+1/0) 1.48 eV below HSE06's conduction-band bottom.", "At a charge of +1, with one unpaired electron and 63% of the atoms' spin on one As, its nearest As (at first 2.32 Å away) moves about 0.45 Å inwards. At a charge of 0, its nearest As (at first 2.32 Å away) moves about 0.6 Å inwards.", "At a charge of +2, DD-RSH-CAM leaves a force of 0.8 eV/Å, net of any in the perfect cell, on an atom of a localised state that misses being stable by 0.25 eV, so that state might gain up to some tenths of an eV by relaxing.", "No run was made at a negative charge, since the search stops where PBEsol shows no level of the defect's own for more electrons, so such a state isn't ruled out.", "The study in r²SCAN has these doubts, which the hybrid hasn't tested. A separate search, for the crystal's doping limits, found this defect lower, with a formation energy at the valence-band top of 2.78 eV at a charge of −1 and 4.40 eV at −2, though perhaps on another site. So a stable charge or a level may be missing or wrong here.", "The remaining notes are on the crystal's structure and ground state.", "The crystal lies 7 meV per atom above another structure of this formula, a measured one (COD 2208447) in space group P2_1/c."]}, "run_times": {"this_property": ["Our DFT code, r²SCAN DFPT permittivity and Born charges with their ground state (32 atoms, 18 k-points, further k-points of its own for the field's response): 3.6 min on 16 vCPUs (Intel Xeon).", "Our DFT code, RPA@r²SCAN dielectric matrix at one q-point with its ground state (32 atoms, 2 k-points, 4,530 empty bands, 100 eV screening cutoff): 10 min on 16 vCPUs (Intel Xeon).", "Our DFT code, DD-RSH-CAM single point (32 atoms, 6 k-points): 2.4 min on 32 vCPUs (AMD EPYC).", "Our DFT code, DD-RSH-CAM's screened stand-in single point with band energies (32 atoms, 6 k-points, bands at 2 k-points): 7.8 min on 32 vCPUs (Intel Xeon).", "Our DFT code, r²SCAN single point (32 atoms, 12 k-points): 24 s on 4 vCPUs (AMD EPYC).", "Our DFT code, r²SCAN single point (32 atoms, 40 k-points): 21 s on 16 vCPUs (AMD EPYC).", "Our DFT code, r²SCAN single point with band energies, 3 runs (32 atoms): from 23 s (12 k-points, bands at 18 k-points) to 31 s (12 k-points, bands at 39 k-points) on 16 vCPUs, summing to 80 s.", "Our DFT code, HSE06 single point with band energies (32 atoms, 6 k-points, bands at 2 k-points): 4.2 min on 32 vCPUs (Intel Xeon).", "Our DFT code, r²SCAN DFPT Γ-point phonons, permittivity and Born charges with their ground state (32 atoms, 18 k-points, further k-points of its own for the field's response): 8.1 min on 16 vCPUs (Intel Xeon).", "pydefect, finite-size charge corrections, 9 runs: 2 to 3 s each on 4 vCPUs, summing to 23 s.", "Its runs, timed or not, include those on the perfect crystal, and the semilocal search for the defect's structures."]}}